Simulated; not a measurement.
{"formula": "RbAtF2", "space_group": "R-3m", "property": "band gap under pressure", "method": {"name": "r²SCAN, from cells of slightly less and more volume with the shape and atoms relaxed, at 0 K", "program": "dft", "known_error": "In our tests of r²SCAN on nine mostly stiff crystals without moments, the gap's dE/d ln V was on average 1.0 eV from the measured one and its dE/dP 7 meV per GPa, though a soft crystal's error per GPa can be many times that."}, "notes": ["The slopes leave out spin–orbit coupling, which can change them.", "The remaining notes are on the crystal's structure and ground state.", "Nearly all the compounds of At from which the hull is built are copies of like elements' compounds, so a missing competing phase is likelier than usual.", "Spin–orbit coupling, left out unless a result names it, is strong in At. In our r²SCAN tests it raised four astatides' formation energies by 0.2 eV per At atom, lowered KAtF₄'s by as much, and narrowed the astatides' gaps by up to 0.9 eV.", "The gap of a halide in r²SCAN is typically 25 to 35% too narrow, by our tests.", "With spin–orbit coupling a gap in r²SCAN is usually too narrow, so it needn't be nearer the real one than the gap without."], "caution": "Some of these results are doubtful; see the notes after them.", "structure": {"cell": {"a": 4.621, "c": 19.314}, "sites": [["Rb", "3a", 0, 0, 0], ["At", "3b", 0, 0, 0.5], ["F", "6c", 0, 0, 0.3864]], "relaxed_in": "r²SCAN", "starting_structure": "a guess, made by putting other elements into another crystal's structure, with its cell estimated from like compounds, by learned potentials and a fit to DFT's volumes"}, "values": {"gap_slope_with_pressure_meV_per_GPa": -106, "gap_slope_with_log_volume_eV": 1.72, "least_direct_gap_slope_with_log_volume_eV": 1.62, "hydrostatic_bulk_modulus_GPa": 16.2}, "ground_state": {"method": "r²SCAN", "program": "dft", "energy_above_hull_meV_per_atom": 64, "band_gap_eV": 1.92, "band_gap_with_spin_orbit_eV": 1.34, "magnetic_order": "none"}, "notes_on_the_results": {"notes": ["With 2% less and more volume (steps of 0.02 in ln V), and the shape and atoms relaxed, the pressure changes by +0.34 and −0.31 GPa, which is a bulk modulus of 16.2 GPa. Each 1% of volume changes a by 0.35% and c by 0.31%.", "The r²SCAN gap changes by −35 meV when squeezed and by +34 meV when stretched, so dE/d ln V is 1.72 eV and dE/dP is −106.5 meV per GPa.", "The least direct gap changes by −33 meV when squeezed and by +32 meV when stretched, so its dE/d ln V is 1.62 eV and its dE/dP is −100.2 meV per GPa.", "Its elastic constants didn't settle whether the structure is mechanically stable, and these results are for it with its symmetry kept."]}, "run_times": {"this_property": ["r²SCAN relaxation in a fixed cell, 7 runs (4 atoms, 320 k-points): from 4 s (1 step) to 9 s (4 steps) on 4 vCPUs (AMD EPYC), summing to 36 s.", "r²SCAN single point with band energies, 3 runs (4 atoms, 108 k-points, bands at 40 k-points): 3 s each on 4 vCPUs (AMD EPYC), summing to 9 s.", "Together these used 3.0 vCPU-minutes."]}}